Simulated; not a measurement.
{"formula": "NaBa2Nb5O15", "space_group": "P4bm", "property": "phonon spectrum", "method": {"name": "harmonic phonons by finite displacements in r²SCAN", "program": "Our DFT code for the forces and phonopy 4.13 for the interpolation, with our own scripts for the force constants and sums", "known_error": "In our tests of r²SCAN, 11 of 136 crystals with a measured structure had an imaginary mode, and in 7 crystals whose lowest mode was at 20i to 73i cm⁻¹, VASP's lay within 9 cm⁻¹ of it."}, "notes": ["The force constants are from frozen waves at 6 distinct wavevectors, on a superlattice that is at least 8 Å across.", "The LO–TO splitting is from Born charges and ε∞ found by perturbation theory in our DFT code with r²SCAN.", "The zone's boundary is listed only where a wave doubles the cell.", "The dispersion's lines are in the reciprocal axes of the conventional cell, and run from Γ up to the wave that doubles the primitive cell. A point with * is interpolated, which is least sure for the lowest branches, and can make a real mode imaginary. At ζ = 0 the longitudinal modes have their shift for that direction. On a superlattice under 10 Å across, a low mode with * can be off by half or more, as one was in our test of HfVGe. Only the lowest and the highest modes are listed, and … stands for the rest.", "A negative frequency is an imaginary one.", "The remaining notes are on the crystal's structure and ground state.", "In a wide-gap oxide of Ti, V, Nb, Ta, Mo or W, the gap in r²SCAN is typically 0 to 15% below the measured edge of absorption, by our tests."], "caution": "Some of these results are doubtful; see the notes after them.", "structure": {"cell": {"a": 12.474, "c": 4.058}, "sites": [["Na", "2a", 0, 0, 0.0049], ["Ba", "4c", 0.1715, 0.6715, 0.0534], ["Nb", "2b", 0.5, 0, 0.5399], ["Nb", "8d", 0.0751, 0.2087, 0.5444], ["O", "2b", 0.5, 0, 0.089], ["O", "4c", 0.2818, 0.7818, 0.5872], ["O", "8d", 0.0063, 0.6566, 0.5958], ["O", "8d", 0.0687, 0.8586, 0.6045], ["O", "8d", 0.0774, 0.2048, 0.0937]], "relaxed_in": "r²SCAN", "starting_structure": "a calculated one from the Materials Project"}, "values": {"has_imaginary_modes": true, "most_imaginary_frequency_cm-1": -79, "most_imaginary_at": "A", "highest_frequency_cm-1": 937, "optical_frequencies_at_gamma_cm-1": [-22, 13, 13, 53, 65, 68, 68, 69, 69, 73, 84, 85, 86, 89, 94, 94, 100, 100, 100, 105, 105, 107, 122, 124, 127, 127, 129, 129, 134, 134, 134, 142, 143, 148, 148, 149, 150, 150, 159, 159, 170, 174, 176, 183, 183, 200, 203, 204, 204, 207, 211, 221, 221, 222, 223, 233, 233, 240, 240, 249, 249, 249, 257, 275, 275, 276, 277, 287, 288, 288, 291, 292, 294, 294, 297, 299, 299, 300, 305, 305, 305, 310, 312, 312, 323, 326, 326, 328, 331, 334, 341, 373, 380, 380, 391, 391, 411, 412, 416, 416, 436, 474, 490, 499, 499, 500, 517, 517, 537, 537, 562, 572, 580, 594, 594, 597, 641, 645, 647, 647, 652, 652, 652, 652, 657, 665, 809, 833, 852, 852, 872, 872, 872, 881, 901], "frequencies_at_zone_boundary_cm-1": {"A": [-79, -79, -52, -52, -50, -50, 6, 6, 44, 44, 57, 57, 69, 69, 72, 72, 80, 80, 81, 81, 102, 102, 106, 106, 114, 114, 121, 121, 125, 125, 126, 126, 133, 133, 140, 140, 150, 150, 155, 155, 172, 172, 180, 180, 193, 193, 200, 200, 216, 216, 226, 226, 226, 226, 226, 226, 247, 247, 250, 250, 256, 256, 272, 272, 274, 274, 276, 276, 282, 282, 283, 283, 312, 312, 314, 314, 318, 318, 343, 343, 344, 344, 349, 349, 354, 354, 373, 373, 374, 374, 386, 386, 390, 390, 393, 393, 405, 405, 411, 411, 414, 414, 428, 428, 441, 441, 445, 445, 475, 475, 506, 506, 546, 546, 570, 570, 572, 572, 628, 628, 629, 629, 690, 690, 699, 699, 712, 712, 905, 905, 909, 909, 915, 915, 928, 928, 931, 931], "R": [-77, -77, -63, -63, -47, -47, 35, 35, 37, 37, 54, 54, 77, 77, 78, 78, 83, 83, 85, 85, 97, 97, 109, 109, 117, 117, 119, 119, 126, 126, 130, 130, 136, 136, 142, 142, 145, 145, 155, 155, 171, 171, 176, 176, 191, 191, 204, 204, 207, 207, 217, 217, 227, 227, 233, 233, 243, 243, 255, 255, 264, 264, 270, 270, 270, 270, 273, 273, 282, 282, 284, 284, 294, 294, 315, 315, 326, 326, 333, 333, 344, 344, 348, 348, 359, 359, 368, 368, 379, 379, 382, 382, 394, 394, 401, 401, 407, 407, 408, 408, 417, 417, 420, 420, 444, 444, 449, 449, 477, 477, 508, 508, 546, 546, 559, 559, 576, 576, 598, 598, 664, 664, 685, 685, 697, 697, 713, 713, 904, 904, 911, 911, 917, 917, 924, 924, 933, 933], "Z": [-75, -75, -62, -56, -53, -53, -17, -15, 35, 47, 47, 72, 72, 74, 75, 76, 81, 81, 89, 89, 98, 102, 108, 108, 119, 119, 120, 120, 122, 122, 133, 136, 136, 136, 142, 142, 143, 153, 162, 162, 170, 171, 180, 180, 183, 184, 186, 204, 204, 217, 217, 219, 220, 229, 229, 232, 239, 242, 249, 253, 260, 260, 263, 268, 268, 268, 269, 277, 277, 284, 284, 284, 285, 306, 310, 312, 312, 322, 333, 341, 348, 354, 354, 356, 356, 362, 374, 374, 374, 377, 377, 387, 396, 403, 404, 404, 406, 406, 408, 408, 415, 415, 417, 422, 437, 437, 446, 466, 470, 496, 496, 519, 519, 544, 555, 556, 574, 574, 580, 646, 650, 677, 677, 690, 690, 700, 706, 716, 902, 904, 914, 915, 915, 918, 918, 924, 929, 937], "X": [-10, -10, 42, 42, 45, 45, 55, 55, 69, 69, 76, 76, 79, 79, 87, 87, 92, 92, 95, 95, 104, 104, 109, 109, 110, 110, 119, 119, 125, 125, 132, 132, 133, 133, 137, 137, 146, 146, 153, 153, 167, 167, 170, 170, 188, 188, 193, 193, 198, 198, 201, 201, 207, 207, 220, 220, 233, 233, 235, 235, 247, 247, 255, 255, 260, 260, 269, 269, 281, 281, 284, 284, 286, 286, 293, 293, 297, 297, 303, 303, 304, 304, 313, 313, 322, 322, 323, 323, 327, 327, 333, 333, 365, 365, 378, 378, 383, 383, 393, 393, 413, 413, 446, 446, 480, 480, 501, 501, 510, 510, 527, 527, 565, 565, 587, 587, 595, 595, 642, 642, 647, 647, 650, 650, 653, 653, 661, 661, 813, 813, 833, 833, 865, 865, 876, 876, 894, 894], "M": [7, 7, 25, 25, 58, 58, 59, 59, 60, 60, 73, 73, 81, 81, 85, 85, 89, 89, 92, 92, 98, 98, 106, 106, 124, 124, 126, 126, 129, 129, 131, 131, 133, 133, 133, 133, 145, 145, 153, 153, 163, 163, 169, 169, 185, 185, 192, 192, 200, 200, 200, 200, 210, 210, 214, 214, 233, 233, 236, 236, 244, 244, 252, 252, 256, 256, 257, 257, 275, 275, 287, 287, 289, 289, 290, 290, 302, 302, 303, 303, 304, 304, 314, 314, 319, 319, 328, 328, 329, 329, 351, 351, 367, 367, 372, 372, 385, 385, 391, 391, 415, 415, 444, 444, 481, 481, 488, 488, 517, 517, 525, 525, 564, 564, 590, 590, 594, 594, 643, 643, 647, 647, 649, 649, 656, 656, 659, 659, 822, 822, 827, 827, 853, 853, 886, 886, 895, 895]}, "dispersion_cm-1": {"(ζ, 0, 0)": {"ζ = 0": [-22, 0, 0, 0, 13, 40, 53, 65, 68, 68, 69, 72, 73, 84, 85, 86, 89, 94, "…", 872, 872, 878, 881, 901], "ζ = 1/4*": [-19, 14, 24, 30, 37, 51, 52, 60, 67, 67, 71, 74, 76, 82, 84, "…", 871, 873, 878, 887, 899], "ζ = 1/2": [-10, -10, 42, 42, 45, 45, 55, 55, 69, 69, 76, 76, 79, 79, 87, 87, 93, 93, 95, 95, 104, 104, 109, 109, 110, 110, 119, 119, 125, 125, "…", 813, 813, 833, 833, 865, 865, 876, 876, 894, 894]}, "(ζ, ζ, 0)": {"ζ = 0": [-22, 0, 0, 0, 13, 40, 53, 65, 68, 68, 69, 72, 73, 84, 85, 86, 89, 94, "…", 872, 872, 878, 881, 901], "ζ = 1/4*": [-17, 8, 33, 34, 39, 48, 60, 63, 64, 67, 67, 73, 78, 82, 85, "…", 864, 878, 884, 888, 898], "ζ = 1/2": [7, 7, 25, 25, 58, 58, 59, 59, 60, 60, 73, 73, 81, 81, 85, 85, 89, 89, 92, 92, 98, 98, 106, 106, 124, 124, 126, 126, 129, 129, "…", 822, 822, 827, 827, 853, 853, 886, 886, 895, 895]}, "(0, 0, ζ)": {"ζ = 0": [-22, 0, 0, 0, 13, 13, 53, 65, 68, 68, 69, 69, 74, 84, 85, 86, 94, 94, 96, 100, 100, 100, "…", 872, 872, 872, 877, 881, 901], "ζ = 1/4*": [16, 17, 17, 36, 54, 54, 66, 70, 70, 70, 76, 76, 84, 88, 97, 97, 97, 97, 101, 101, 105, "…", 885, 885, 887, 889, 897, 911], "ζ = 1/2": [-75, -75, -62, -56, -53, -53, -17, -15, 35, 47, 47, 72, 72, 74, 75, 76, 81, 81, 89, 89, 98, "…", 915, 915, 918, 918, 924, 929, 937]}}, "density_of_states": {"bin_width_cm-1": 50, "percent_of_modes": [3, 10, 12, 9, 9, 10, 9, 8, 5, 3, 3, 4, 2, 5, 1, 0, 1, 4, 3], "percent_imaginary": 1.4}, "mean_frequency_cm-1": null, "zero_point_energy_meV_per_atom": null, "vibrational_entropy_J_per_K_mol_atoms": null, "isochoric_heat_capacity_J_per_K_mol_atoms": null}, "ground_state": {"method": "r²SCAN", "program": "our DFT code", "energy_above_hull_meV_per_atom": 12, "magnetic_order": "none"}, "notes_on_the_results": {"notes": ["There are imaginary modes at 5 of the 6 wavevectors that were calculated. The lowest calculated mode is 79i cm⁻¹ at A. It has 95% of its kinetic energy on O. O moves furthest. So the crystal would distort at 0 K, unless zero-point motion prevents it. Heat can make such a structure stable, which harmonic phonons can't show.", "The optical frequencies at Γ are without the shift of the longitudinal modes, which takes none above the highest.", "The sums over the modes don't count as values, since they need every mode to be real. With every imaginary mode, which is 1.4% of all, taken as a real one of the same size, the sums over the zone give a mean frequency of 328 cm⁻¹, a zero-point energy of 61.0 meV per atom, and at 298 K an entropy of 24.0 and a heat capacity of 19.7 J/(K·mol of atoms). The lowest gap in the spectrum runs from 716 to 809 cm⁻¹."]}, "run_times": {"this_property": ["Our DFT code, r²SCAN single point (46 atoms, 32 k-points): 61 s on 4 vCPUs (Intel Xeon).", "Our DFT code, r²SCAN single point, 165 runs: from 18 s (46 atoms, 32 k-points) to 2.0 min (92 atoms, 16 k-points) on 16 vCPUs, summing to 2.9 h.", "Our DFT code, r²SCAN DFPT permittivity and Born charges with their ground state (46 atoms, 16 k-points, further k-points of its own for the field's response): 1.8 min on 4 vCPUs (AMD EPYC 9R45).", "phonopy, phonon spectrum and thermal properties from given force constants (46 atoms): 7 s on 4 vCPUs (AMD EPYC).", "phonopy, phonon density of states from given force constants (46 atoms): 2 s on 4 vCPUs (AMD EPYC).", "phonopy, phonon dispersion from given force constants (46 atoms): 2 s on 4 vCPUs (AMD EPYC).", "Together these used 47 vCPU-hours."]}}